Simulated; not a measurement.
{"material": "amorphous Al₀.₈B₀.₂O₁.₅ on monolayer MoS₂", "family": "amorphous insulators on monolayer channels", "design": {"channel": "MoS2", "host": "Al", "guest": "B", "share": 0.2, "nitrogen": 0}, "what": "one cell of amorphous Al₀.₈B₀.₂O₁.₅", "formula": "Al40B10O75", "method": "Quenched from the melt with the learned potential PET-MAD, which also gave the vibrations, and relaxed with its cell in r²SCAN (our DFT code). The gap with vibrations is from one snapshot, so its difference from the gap at rest is noisy. A gap is at Γ. It passes over one filled level for every 20 anions, and up to as many empty ones that are spread over fewer than ten atoms. Our DFT code is version 0.2.0, and VASP is version 6.6.1, in our patched build r10. PET-MAD gives forces in two ways, as the gradient of its energy and by a quicker direct prediction, which needn't agree with it. This cell was quenched with the gradient, and the glasses in the method's own check against measurements with the direct forces. The optical permittivity is from r²SCAN in VASP.", "check_against_measurements": {"summary": "This method failed its check, against 20 barriers for holes by photoemission on MoS₂ and WS₂ of one or more layers. A change of insulator was 1.31 eV off (root mean square), where 0.5 was allowed and predicting no change gives 1.28. The values were 1.0 eV off, and the worst, one each of TiO₂ and ZnO, 2.5 eV. Three changes of channel on silica were 0.95 eV off, against 0.57. Six conduction edges by internal photoemission were from 0.4 eV too low to 1.4 eV too high. These figures are from before hydrogen was tethered to the anions in the melt. The channel's gap, which the barrier for electrons subtracts, is unchecked, as are the density, the permittivity and the bonds.", "properties": {}}, "caveats": ["By our own rule, a cell is partly crystallised if its cations' strongest Bragg peak is over half a perfect crystal's. Glassy ones have 0.15 to 0.4 of it, and some lie between.", "The hybrid's gaps of these glasses can miss those of real films by about 2 eV either way. Silica's is 9.9 eV against a measured 8.9 (Afanas'ev and Stesmans, 2000)."], "quench_ps": 14.1, "partly_crystallised": false, "density_g_cm3": 2.352, "optical_permittivity_zz": 2.341, "gap_ev": {"r2scan": 4.64, "hse06": 5.693, "dielectric_dependent_pbe0": 8.213, "dielectric_dependent_pbe0_with_vibrations": 7.88}, "cations": {"Al": {"anions_around": 4.325, "median_bond_angstrom": 1.796}, "B": {"anions_around": 2.9, "median_bond_angstrom": 1.366}}, "largest_force_left_ev_angstrom": 0.036, "structure_from_learned_potential": {"lattice_angstrom": [[11.872, 0.0, 0.0], [0.0, 11.872, 0.0], [0.0, 0.0, 11.872]], "sites_fractional": [["O", 0.2942, 0.0587, 0.3222], ["O", 0.1183, 0.6637, 0.5148], ["O", 0.9074, 0.8123, 0.4295], ["O", 0.4662, 0.6559, 0.6969], ["Al", 0.3923, 0.708, 0.9635], ["B", 0.0278, 0.2913, 0.3335], ["Al", 0.807, 0.793, 0.5422], ["Al", 0.8317, 0.5394, 0.155], ["O", 0.121, 0.3036, 0.2611], ["O", 0.9686, 0.9443, 0.8309], ["Al", 0.2363, 0.5395, 0.987], ["B", 0.6498, 0.0353, 0.7179], ["B", 0.5511, 0.2704, 0.9184], ["O", 0.7826, 0.6483, 0.5193], ["O", 0.068, 0.8542, 0.5966], ["O", 0.1497, 0.2709, 0.6316], ["O", 0.3997, 0.2588, 0.6451], ["Al", 0.7937, 0.5093, 0.587], ["Al", 0.016, 0.4695, 0.0364], ["Al", 0.9935, 0.2486, 0.8972], ["O", 0.8015, 0.646, 0.2675], ["Al", 0.4438, 0.719, 0.369], ["Al", 0.0106, 0.2974, 0.5687], ["Al", 0.1542, 0.3068, 0.1153], ["O", 0.1789, 0.9098, 0.1765], ["Al", 0.3982, 0.7359, 0.5903], ["Al", 0.0595, 0.7859, 0.4505], ["Al", 0.2014, 0.9387, 0.5736], ["O", 0.0888, 0.5668, 0.9449], ["O", 0.9821, 0.5296, 0.1762], ["O", 0.6849, 0.2547, 0.3002], ["O", 0.0718, 0.8021, 0.0039], ["O", 0.9298, 0.243, 0.3094], ["Al", 0.0888, 0.1458, 0.6895], ["O", 0.0427, 0.7172, 0.2985], ["B", 0.4058, 0.4121, 0.8774], ["O", 0.5568, 0.0574, 0.6729], ["O", 0.0522, 0.3369, 0.4354], ["Al", 0.6652, 0.3081, 0.1473], ["B", 0.9217, 0.4297, 0.7349], ["O", 0.534, 0.7041, 0.9403], ["O", 0.6286, 0.586, 0.0788], ["O", 0.603, 0.7231, 0.3922], ["Al", 0.1629, 0.7169, 0.6513], ["Al", 0.8475, 0.0211, 0.8703], ["Al", 0.8194, 0.581, 0.8861], ["Al", 0.7557, 0.1631, 0.9964], ["O", 0.3583, 0.5955, 0.0575], ["Al", 0.8123, 0.1742, 0.2607], ["O", 0.9256, 0.84, 0.1712], ["O", 0.1706, 0.4551, 0.0972], ["O", 0.1662, 0.0196, 0.7026], ["O", 0.2502, 0.2062, 0.0813], ["O", 0.2701, 0.0593, 0.5216], ["O", 0.6617, 0.5013, 0.6473], ["O", 0.4467, 0.6356, 0.2438], ["O", 0.2471, 0.589, 0.6545], ["O", 0.3474, 0.806, 0.2904], ["Al", 0.7069, 0.3953, 0.3395], ["O", 0.1866, 0.519, 0.346], ["Al", 0.5438, 0.536, 0.1969], ["Al", 0.4596, 0.1633, 0.7331], ["Al", 0.0809, 0.7973, 0.1554], ["O", 0.2764, 0.4207, 0.4991], ["O", 0.3646, 0.1008, 0.8216], ["O", 0.9635, 0.1684, 0.621], ["O", 0.8634, 0.5044, 0.0083], ["Al", 0.3323, 0.7045, 0.1701], ["O", 0.7516, 0.4253, 0.1964], ["O", 0.2939, 0.6635, 0.8668], ["O", 0.2003, 0.9728, 0.9408], ["O", 0.8867, 0.7057, 0.9059], ["O", 0.8625, 0.1721, 0.8909], ["O", 0.7693, 0.0116, 0.0016], ["Al", 0.2795, 0.9405, 0.0637], ["O", 0.9198, 0.4096, 0.6187], ["O", 0.4805, 0.823, 0.4985], ["O", 0.5308, 0.3869, 0.1692], ["Al", 0.2846, 0.2889, 0.5675], ["Al", 0.1084, 0.5799, 0.2407], ["O", 0.6799, 0.863, 0.5186], ["O", 0.6324, 0.2545, 0.0031], ["Al", 0.5781, 0.5605, 0.7444], ["O", 0.0749, 0.7376, 0.771], ["O", 0.9728, 0.3665, 0.8112], ["O", 0.5679, 0.2207, 0.8208], ["O", 0.8184, 0.0317, 0.2458], ["B", 0.43, 0.3264, 0.198], ["Al", 0.87, 0.9755, 0.1236], ["Al", 0.057, 0.9419, 0.9549], ["O", 0.4351, 0.2178, 0.1628], ["Al", 0.2356, 0.5633, 0.4904], ["Al", 0.3434, 0.5717, 0.7628], ["Al", 0.253, 0.9202, 0.3086], ["Al", 0.2283, 0.07, 0.8332], ["O", 0.9811, 0.0255, 0.0422], ["O", 0.3699, 0.046, 0.0956], ["O", 0.1828, 0.679, 0.1566], ["B", 0.5939, 0.8096, 0.4737], ["Al", 0.2379, 0.3689, 0.3561], ["O", 0.3614, 0.6486, 0.4725], ["O", 0.1023, 0.164, 0.8407], ["Al", 0.8966, 0.7589, 0.2911], ["O", 0.7905, 0.2227, 0.1216], ["O", 0.0302, 0.3159, 0.0252], ["O", 0.7805, 0.4612, 0.4431], ["O", 0.7417, 0.0121, 0.7657], ["O", 0.2789, 0.8158, 0.629], ["Al", 0.7115, 0.6075, 0.392], ["B", 0.6077, 0.625, 0.9723], ["O", 0.3513, 0.8116, 0.0576], ["O", 0.2954, 0.445, 0.8813], ["O", 0.4588, 0.3375, 0.9443], ["Al", 0.0312, 0.6969, 0.9069], ["O", 0.3485, 0.3778, 0.2544], ["O", 0.463, 0.4773, 0.798], ["Al", 0.9807, 0.8441, 0.7183], ["B", 0.2812, 0.113, 0.4209], ["B", 0.3481, 0.1552, 0.1151], ["O", 0.8589, 0.5247, 0.7538], ["O", 0.6673, 0.5796, 0.877], ["O", 0.6112, 0.5131, 0.33], ["O", 0.2759, 0.2302, 0.4258], ["O", 0.1662, 0.8862, 0.4224], ["O", 0.8506, 0.8123, 0.6749]]}, "structure_after_r2scan": {"lattice_angstrom": [[11.683, 0.266, -0.141], [0.266, 11.981, 0.035], [-0.141, 0.035, 12.051]], "sites_fractional": [["O", 0.2807, 0.0576, 0.3252], ["O", 0.1153, 0.6665, 0.5144], ["O", 0.8998, 0.8157, 0.4244], ["O", 0.4719, 0.6558, 0.6914], ["Al", 0.3825, 0.7149, 0.9579], ["B", 0.0311, 0.2894, 0.3357], ["Al", 0.8004, 0.7956, 0.5337], ["Al", 0.8369, 0.5392, 0.1586], ["O", 0.1246, 0.3086, 0.2667], ["O", 0.9747, 0.9428, 0.8234], ["Al", 0.236, 0.5276, 0.9889], ["B", 0.6593, 0.0324, 0.7306], ["B", 0.5513, 0.2731, 0.9213], ["O", 0.7794, 0.6511, 0.5131], ["O", 0.0632, 0.8582, 0.5956], ["O", 0.1499, 0.2717, 0.6329], ["O", 0.4016, 0.2524, 0.6539], ["Al", 0.7965, 0.5138, 0.5795], ["Al", 0.0215, 0.4698, 0.0407], ["Al", 0.9939, 0.2515, 0.9007], ["O", 0.8024, 0.6479, 0.2651], ["Al", 0.4349, 0.7118, 0.3649], ["Al", 0.0087, 0.3048, 0.5689], ["Al", 0.1542, 0.3004, 0.1223], ["O", 0.1701, 0.9119, 0.1742], ["Al", 0.3976, 0.7334, 0.5852], ["Al", 0.0548, 0.7906, 0.4509], ["Al", 0.1964, 0.9395, 0.5743], ["O", 0.0895, 0.5657, 0.9476], ["O", 0.9903, 0.5289, 0.1799], ["O", 0.6953, 0.2578, 0.2993], ["O", 0.0792, 0.7957, 0.9984], ["O", 0.944, 0.2272, 0.3066], ["Al", 0.087, 0.1507, 0.6907], ["O", 0.0403, 0.7221, 0.3024], ["B", 0.4085, 0.4188, 0.8685], ["O", 0.5614, 0.05, 0.6863], ["O", 0.0425, 0.3403, 0.4353], ["Al", 0.6736, 0.3121, 0.1485], ["B", 0.9261, 0.4379, 0.7405], ["O", 0.5275, 0.7053, 0.9418], ["O", 0.6202, 0.5781, 0.0763], ["O", 0.5948, 0.7215, 0.3831], ["Al", 0.1615, 0.7176, 0.6503], ["Al", 0.8608, 0.0228, 0.8877], ["Al", 0.821, 0.5872, 0.892], ["Al", 0.7545, 0.1695, 0.9957], ["O", 0.3495, 0.6004, 0.0471], ["Al", 0.8208, 0.1689, 0.2601], ["O", 0.9207, 0.835, 0.1626], ["O", 0.1797, 0.4403, 0.0895], ["O", 0.1676, 0.0218, 0.7035], ["O", 0.2487, 0.1944, 0.0918], ["O", 0.2649, 0.0559, 0.5225], ["O", 0.6725, 0.5017, 0.6503], ["O", 0.4363, 0.6273, 0.2416], ["O", 0.2505, 0.5889, 0.6509], ["O", 0.3386, 0.8036, 0.2869], ["Al", 0.7156, 0.3961, 0.338], ["O", 0.1886, 0.5185, 0.3509], ["Al", 0.5407, 0.5326, 0.1937], ["Al", 0.4617, 0.156, 0.7439], ["Al", 0.0777, 0.7976, 0.1491], ["O", 0.2777, 0.4164, 0.5031], ["O", 0.3671, 0.0959, 0.8293], ["O", 0.9609, 0.1791, 0.6185], ["O", 0.8667, 0.5105, 0.0142], ["Al", 0.3258, 0.7034, 0.1653], ["O", 0.7612, 0.425, 0.1976], ["O", 0.2968, 0.6865, 0.8471], ["O", 0.2035, 0.9744, 0.9446], ["O", 0.8842, 0.7113, 0.9103], ["O", 0.8656, 0.1753, 0.8985], ["O", 0.7588, 0.0206, 0.003], ["Al", 0.2793, 0.9434, 0.0717], ["O", 0.924, 0.4223, 0.6239], ["O", 0.4711, 0.8191, 0.4918], ["O", 0.5312, 0.384, 0.1706], ["Al", 0.2858, 0.2856, 0.5718], ["Al", 0.1047, 0.5896, 0.2543], ["O", 0.6707, 0.8653, 0.5001], ["O", 0.6368, 0.2708, 0.004], ["Al", 0.5849, 0.5604, 0.7437], ["O", 0.0678, 0.734, 0.7654], ["O", 0.9752, 0.3648, 0.8119], ["O", 0.5705, 0.2106, 0.8334], ["O", 0.8254, 0.0276, 0.2417], ["B", 0.4347, 0.3208, 0.2014], ["Al", 0.8605, 0.9716, 0.1166], ["Al", 0.064, 0.9307, 0.9448], ["O", 0.4411, 0.2143, 0.1615], ["Al", 0.2365, 0.5611, 0.4943], ["Al", 0.3484, 0.5819, 0.7608], ["Al", 0.2426, 0.9203, 0.3098], ["Al", 0.2294, 0.0669, 0.8345], ["O", 0.9664, 0.0065, 0.0209], ["O", 0.3771, 0.0374, 0.1107], ["O", 0.177, 0.6757, 0.1616], ["B", 0.5845, 0.8088, 0.4624], ["Al", 0.243, 0.368, 0.3608], ["O", 0.3609, 0.6439, 0.4711], ["O", 0.1031, 0.1649, 0.841], ["Al", 0.8918, 0.7637, 0.2873], ["O", 0.7956, 0.2189, 0.1227], ["O", 0.0282, 0.315, 0.0301], ["O", 0.7868, 0.4635, 0.4404], ["O", 0.7558, 0.0155, 0.7768], ["O", 0.2763, 0.8137, 0.6258], ["Al", 0.7117, 0.6093, 0.3849], ["B", 0.6018, 0.6227, 0.9721], ["O", 0.3452, 0.8105, 0.0603], ["O", 0.2977, 0.4614, 0.8697], ["O", 0.4537, 0.3398, 0.9376], ["Al", 0.0306, 0.6956, 0.9015], ["O", 0.3542, 0.3689, 0.2628], ["O", 0.4706, 0.4795, 0.7947], ["Al", 0.9733, 0.8466, 0.7121], ["B", 0.2749, 0.1103, 0.424], ["B", 0.3533, 0.1476, 0.1241], ["O", 0.8704, 0.5354, 0.7657], ["O", 0.6671, 0.5806, 0.8791], ["O", 0.615, 0.5141, 0.3239], ["O", 0.2767, 0.2269, 0.4318], ["O", 0.159, 0.8885, 0.4227], ["O", 0.8427, 0.8177, 0.6649]]}, "run_times": ["r²SCAN and HSE06 on the channel in our DFT code, 2 runs (3 to 12 atoms): 8 to 30 s each on 16 vCPUs (AMD EPYC, Intel Xeon).", "melt and quench of the film with PET-MAD, 16 runs (152 atoms): 932 to 2,640 s each on 4 vCPUs (AMD EPYC, Intel Xeon).", "relaxation of the sheet on the film with PET-MAD and D3, 16 runs (188 atoms): 267 to 714 s each on 4 vCPUs (AMD EPYC, Intel Xeon).", "r²SCAN+rVV10 relaxation of the stack in our DFT code, 16 runs (188 atoms): 43 to 129 s each on 16 vCPUs (AMD EPYC, Intel Xeon).", "melt, quench and vibrations of the glass with PET-MAD, on its energy's gradient, 6 runs (125 atoms): 3,114 to 3,451 s each on 4 vCPUs (Intel Xeon).", "r²SCAN relaxation of the glass in our DFT code, 6 runs (125 atoms): 137 to 640 s each on 16 vCPUs (AMD EPYC, Intel Xeon).", "levels of the glass in our DFT code, once with HSE06 and twice with dielectric-dependent PBE0, 6 runs (125 atoms): 153 to 411 s each on 16 vCPUs (AMD EPYC, Intel Xeon)."]}